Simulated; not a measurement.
{"series": "A molecule breaks one of a surface atom's bonds (the proton's relay: none; the surface: α-cristobalite SiO₂(101) with 4.9 single silanols per nm²; the site: 1; the bond: to *O (a back bond); the atom's end groups: F; the atom's bonds to the solid: 3)", "what_changes": "the etchant", "about": "These values are gathered from the members' own records, and the series may have further members that aren't given here. A pair of members is compared in the methods that have both. The methods disagree on it if two put it in opposite orders, each by more than any stated margin, and it's otherwise too close to tell if one is within that margin. Signs are counted likewise. A percentage is null where the mean size is within the margin. Agreement between methods doesn't show that they're right.", "quantities": [{"quantity": "the barrier from the lowest earlier minimum on the surface to the saddle, in eV", "methods_and_checks": ["Plane-wave PAW DFT on slabs in VASP 6.6.1, with no zero-point terms. A learned potential proposed the structures, r²SCAN+rVV10 converged them, and any other method is a single point on those. Where 17 saddles from the same search were set against experiments, mostly for small molecules on silicon and metals, r²SCAN+rVV10's energy from the gas was off by 0.38 eV on average (70% of their mean size), and too low in 16. Against seven measured activation energies of eliminations from silanes, halodisilanes and germanes in the gas, r²SCAN+rVV10 with zero-point terms was off by 0.18 eV on average (8%), and missed our mark on the changes between like reactions (0.28 eV off, or about 100% of their mean size). On those molecules ωB97M-V (7%) and CCSD(T) (5%) met our marks. The highest step of one atom's removal didn't predict the measured activation energies of eight whole etches of Si and SiO₂, and missed our mark. Three of those, all by halogens or their atoms, had a stage for which no path to a stable product was found, and the other five were off by 0.8 eV on average (about 80%). These checks, and any counts of repeated searches, are from calculations in our DFT code, another code. The quickest 26 of 28 steps that were searched afresh in both codes had the same sort of outcome, though in one a search found only a part of the path. Their r²SCAN+rVV10 barriers and other energies differed by a mean 0.018 eV (under 2%), and by at most 0.05 eV but for two reaction energies (0.13 and 0.28 eV), whose searches probably found different products. The other 2 weren't compared. RPBE has no dispersion term, so can put a state that dispersion binds, as it does a large adsorbed molecule, far too high. The methods' agreement is therefore also counted without it. A value “on a cluster” is a hybrid's on the slab, corrected to the named method on a cluster that is cut from it, and so isn't independent of that hybrid's."], "members": [{"member": "CF₄", "r²SCAN+rVV10": 3.33, "CCSD(T) on a cluster": 3.86, "HSE06-D3(BJ)": 3.71, "rev-vdW-DF2": 3.23, "RPBE": 3.73, "ωB97M-V on a cluster": 3.64}, {"member": "CHF₃", "r²SCAN+rVV10": 2.8, "CCSD(T) on a cluster": 3.18, "HSE06-D3(BJ)": 3.1, "rev-vdW-DF2": 2.73, "RPBE": 3.08, "ωB97M-V on a cluster": 3.0}, {"member": "CH₃F", "r²SCAN+rVV10": 2.74, "CCSD(T) on a cluster": 3.1, "HSE06-D3(BJ)": 3.04, "rev-vdW-DF2": 2.66, "RPBE": 3.05, "ωB97M-V on a cluster": 2.94}, {"member": "COF₂", "r²SCAN+rVV10": 1.91, "CCSD(T) on a cluster": 2.19, "HSE06-D3(BJ)": 2.12, "rev-vdW-DF2": 1.83, "RPBE": 2.2, "ωB97M-V on a cluster": 2.05}, {"member": "Cl₂", "note": "Its own record lists a doubt.", "r²SCAN+rVV10": 3.36, "HSE06-D3(BJ)": 3.76, "rev-vdW-DF2": 3.24, "RPBE": 3.65}, {"member": "HBr", "r²SCAN+rVV10": 1.52, "HSE06-D3(BJ)": 1.51, "rev-vdW-DF2": 1.46, "RPBE": 1.55}, {"member": "HCOOH", "r²SCAN+rVV10": 1.38, "CCSD(T) on a cluster": 1.48, "HSE06-D3(BJ)": 1.48, "rev-vdW-DF2": 1.44, "RPBE": 1.7, "ωB97M-V on a cluster": 1.4}, {"member": "H₂", "r²SCAN+rVV10": 2.52, "CCSD(T) on a cluster": 2.8, "HSE06-D3(BJ)": 2.51, "rev-vdW-DF2": 2.45, "RPBE": 2.56, "ωB97M-V on a cluster": 2.65}, {"member": "H₂S", "r²SCAN+rVV10": 1.93, "CCSD(T) on a cluster": 2.21, "HSE06-D3(BJ)": 1.94, "rev-vdW-DF2": 1.83, "RPBE": 1.97, "ωB97M-V on a cluster": 2.08}, {"member": "MeOH", "note": "Its own record lists a doubt.", "r²SCAN+rVV10": 1.53, "CCSD(T) on a cluster": 1.75, "HSE06-D3(BJ)": 1.62, "rev-vdW-DF2": 1.52, "RPBE": 1.93, "ωB97M-V on a cluster": 1.66}, {"member": "NH₃", "note": "Its own record lists a doubt.", "r²SCAN+rVV10": 1.78, "CCSD(T) on a cluster": 2.0, "HSE06-D3(BJ)": 1.83, "rev-vdW-DF2": 1.69, "RPBE": 1.92, "ωB97M-V on a cluster": 1.88}, {"member": "PF₃", "r²SCAN+rVV10": 2.05, "CCSD(T) on a cluster": 2.34, "HSE06-D3(BJ)": 2.23, "rev-vdW-DF2": 1.92, "RPBE": 2.35, "ωB97M-V on a cluster": 2.13}, {"member": "PF₅", "r²SCAN+rVV10": 1.06, "HSE06-D3(BJ)": 1.23, "rev-vdW-DF2": 1.1, "RPBE": 1.81, "ωB97M-V on a cluster": 1.14}, {"member": "SF₄", "r²SCAN+rVV10": 1.27, "CCSD(T) on a cluster": 1.42, "HSE06-D3(BJ)": 1.45, "rev-vdW-DF2": 1.33, "RPBE": 1.78, "ωB97M-V on a cluster": 1.38}], "agreement": {"margin": 0.03, "all methods but CCSD(T) on a cluster and RPBE and ωB97M-V on a cluster": {"on_each_member's_sign": {"agree": 14, "disagree": 0}, "on_each_pair's_order": {"agree": 86, "disagree": 0, "too_close_to_tell": 5}}, "all methods": {"on_each_member's_sign": {"agree": 14, "disagree": 0}, "on_each_pair's_order": {"agree": 80, "disagree": 6, "too_close_to_tell": 5}}, "HSE06-D3(BJ) against r²SCAN+rVV10": {"on_each_member's_sign": {"agree": 14, "disagree": 0}, "on_each_pair's_order": {"agree": 86, "disagree": 0, "too_close_to_tell": 5}, "mean_difference": 0.168, "mean_absolute_difference_as_percent_of_the_mean_size": 8.2, "mean_absolute_difference_in_changes_between_members_as_percent_of_their_mean_size": 18.6}, "rev-vdW-DF2 against r²SCAN+rVV10": {"on_each_member's_sign": {"agree": 14, "disagree": 0}, "on_each_pair's_order": {"agree": 87, "disagree": 0, "too_close_to_tell": 4}, "mean_difference": -0.0536, "mean_absolute_difference_as_percent_of_the_mean_size": 3.7, "mean_absolute_difference_in_changes_between_members_as_percent_of_their_mean_size": 8.2}, "RPBE against r²SCAN+rVV10": {"on_each_member's_sign": {"agree": 14, "disagree": 0}, "on_each_pair's_order": {"agree": 80, "disagree": 5, "too_close_to_tell": 6}, "mean_difference": 0.293, "mean_absolute_difference_as_percent_of_the_mean_size": 14.1, "mean_absolute_difference_in_changes_between_members_as_percent_of_their_mean_size": 24.9}, "ωB97M-V on a cluster against r²SCAN+rVV10": {"on_each_member's_sign": {"agree": 12, "disagree": 0}, "on_each_pair's_order": {"agree": 64, "disagree": 0, "too_close_to_tell": 2}, "mean_difference": 0.137, "mean_absolute_difference_as_percent_of_the_mean_size": 6.8, "mean_absolute_difference_in_changes_between_members_as_percent_of_their_mean_size": 10.1}, "CCSD(T) on a cluster against r²SCAN+rVV10": {"on_each_member's_sign": {"agree": 11, "disagree": 0}, "on_each_pair's_order": {"agree": 54, "disagree": 0, "too_close_to_tell": 1}, "mean_difference": 0.281, "mean_absolute_difference_as_percent_of_the_mean_size": 13.3, "mean_absolute_difference_in_changes_between_members_as_percent_of_their_mean_size": 17.1}}}, {"quantity": "the largest rise on the whole way from the reactants to the products, any desorption included, in eV", "methods_and_checks": ["Plane-wave PAW DFT on slabs in VASP 6.6.1, with no zero-point terms. A learned potential proposed the structures, r²SCAN+rVV10 converged them, and any other method is a single point on those. Where 17 saddles from the same search were set against experiments, mostly for small molecules on silicon and metals, r²SCAN+rVV10's energy from the gas was off by 0.38 eV on average (70% of their mean size), and too low in 16. Against seven measured activation energies of eliminations from silanes, halodisilanes and germanes in the gas, r²SCAN+rVV10 with zero-point terms was off by 0.18 eV on average (8%), and missed our mark on the changes between like reactions (0.28 eV off, or about 100% of their mean size). On those molecules ωB97M-V (7%) and CCSD(T) (5%) met our marks. The highest step of one atom's removal didn't predict the measured activation energies of eight whole etches of Si and SiO₂, and missed our mark. Three of those, all by halogens or their atoms, had a stage for which no path to a stable product was found, and the other five were off by 0.8 eV on average (about 80%). These checks, and any counts of repeated searches, are from calculations in our DFT code, another code. The quickest 26 of 28 steps that were searched afresh in both codes had the same sort of outcome, though in one a search found only a part of the path. Their r²SCAN+rVV10 barriers and other energies differed by a mean 0.018 eV (under 2%), and by at most 0.05 eV but for two reaction energies (0.13 and 0.28 eV), whose searches probably found different products. The other 2 weren't compared. RPBE has no dispersion term, so can put a state that dispersion binds, as it does a large adsorbed molecule, far too high. The methods' agreement is therefore also counted without it. A value “on a cluster” is a hybrid's on the slab, corrected to the named method on a cluster that is cut from it, and so isn't independent of that hybrid's."], "members": [{"member": "CF₄", "r²SCAN+rVV10": 3.33, "CCSD(T) on a cluster": 3.86, "HSE06-D3(BJ)": 3.71, "rev-vdW-DF2": 3.23, "RPBE": 3.86, "ωB97M-V on a cluster": 3.64}, {"member": "CHF₃", "r²SCAN+rVV10": 2.8, "CCSD(T) on a cluster": 3.18, "HSE06-D3(BJ)": 3.1, "rev-vdW-DF2": 2.73, "RPBE": 3.16, "ωB97M-V on a cluster": 3.0}, {"member": "CH₃F", "r²SCAN+rVV10": 2.74, "CCSD(T) on a cluster": 3.1, "HSE06-D3(BJ)": 3.04, "rev-vdW-DF2": 2.66, "RPBE": 3.05, "ωB97M-V on a cluster": 2.94}, {"member": "COF₂", "r²SCAN+rVV10": 1.91, "CCSD(T) on a cluster": 2.19, "HSE06-D3(BJ)": 2.12, "rev-vdW-DF2": 1.83, "RPBE": 2.2, "ωB97M-V on a cluster": 2.05}, {"member": "Cl₂", "note": "Its own record lists a doubt.", "r²SCAN+rVV10": 3.36, "HSE06-D3(BJ)": 3.76, "rev-vdW-DF2": 3.24, "RPBE": 3.73}, {"member": "HBr", "r²SCAN+rVV10": 1.52, "HSE06-D3(BJ)": 1.51, "rev-vdW-DF2": 1.46, "RPBE": 1.55}, {"member": "HCOOH", "r²SCAN+rVV10": 1.38, "CCSD(T) on a cluster": 1.48, "HSE06-D3(BJ)": 1.48, "rev-vdW-DF2": 1.44, "RPBE": 1.7, "ωB97M-V on a cluster": 1.4}, {"member": "H₂", "r²SCAN+rVV10": 2.52, "CCSD(T) on a cluster": 2.8, "HSE06-D3(BJ)": 2.51, "rev-vdW-DF2": 2.45, "RPBE": 2.56, "ωB97M-V on a cluster": 2.65}, {"member": "H₂S", "r²SCAN+rVV10": 1.93, "CCSD(T) on a cluster": 2.21, "HSE06-D3(BJ)": 1.94, "rev-vdW-DF2": 1.83, "RPBE": 1.97, "ωB97M-V on a cluster": 2.08}, {"member": "MeOH", "note": "Its own record lists a doubt.", "r²SCAN+rVV10": 1.53, "CCSD(T) on a cluster": 1.75, "HSE06-D3(BJ)": 1.62, "rev-vdW-DF2": 1.52, "RPBE": 1.93, "ωB97M-V on a cluster": 1.66}, {"member": "NH₃", "note": "Its own record lists a doubt.", "r²SCAN+rVV10": 1.78, "CCSD(T) on a cluster": 2.0, "HSE06-D3(BJ)": 1.83, "rev-vdW-DF2": 1.69, "RPBE": 1.92, "ωB97M-V on a cluster": 1.88}, {"member": "PF₃", "r²SCAN+rVV10": 2.05, "CCSD(T) on a cluster": 2.34, "HSE06-D3(BJ)": 2.23, "rev-vdW-DF2": 1.92, "RPBE": 2.49, "ωB97M-V on a cluster": 2.13}, {"member": "PF₅", "r²SCAN+rVV10": 1.06, "HSE06-D3(BJ)": 1.23, "rev-vdW-DF2": 1.1, "RPBE": 1.98, "ωB97M-V on a cluster": 1.14}, {"member": "SF₄", "r²SCAN+rVV10": 1.27, "CCSD(T) on a cluster": 1.42, "HSE06-D3(BJ)": 1.45, "rev-vdW-DF2": 1.33, "RPBE": 1.78, "ωB97M-V on a cluster": 1.38}], "agreement": {"margin": 0.03, "all methods but CCSD(T) on a cluster and RPBE and ωB97M-V on a cluster": {"on_each_member's_sign": {"agree": 14, "disagree": 0}, "on_each_pair's_order": {"agree": 86, "disagree": 0, "too_close_to_tell": 5}}, "all methods": {"on_each_member's_sign": {"agree": 14, "disagree": 0}, "on_each_pair's_order": {"agree": 78, "disagree": 9, "too_close_to_tell": 4}}, "HSE06-D3(BJ) against r²SCAN+rVV10": {"on_each_member's_sign": {"agree": 14, "disagree": 0}, "on_each_pair's_order": {"agree": 86, "disagree": 0, "too_close_to_tell": 5}, "mean_difference": 0.168, "mean_absolute_difference_as_percent_of_the_mean_size": 8.2, "mean_absolute_difference_in_changes_between_members_as_percent_of_their_mean_size": 18.6}, "rev-vdW-DF2 against r²SCAN+rVV10": {"on_each_member's_sign": {"agree": 14, "disagree": 0}, "on_each_pair's_order": {"agree": 87, "disagree": 0, "too_close_to_tell": 4}, "mean_difference": -0.0536, "mean_absolute_difference_as_percent_of_the_mean_size": 3.7, "mean_absolute_difference_in_changes_between_members_as_percent_of_their_mean_size": 8.2}, "RPBE against r²SCAN+rVV10": {"on_each_member's_sign": {"agree": 14, "disagree": 0}, "on_each_pair's_order": {"agree": 78, "disagree": 8, "too_close_to_tell": 5}, "mean_difference": 0.336, "mean_absolute_difference_as_percent_of_the_mean_size": 16.1, "mean_absolute_difference_in_changes_between_members_as_percent_of_their_mean_size": 30.2}, "ωB97M-V on a cluster against r²SCAN+rVV10": {"on_each_member's_sign": {"agree": 12, "disagree": 0}, "on_each_pair's_order": {"agree": 64, "disagree": 0, "too_close_to_tell": 2}, "mean_difference": 0.137, "mean_absolute_difference_as_percent_of_the_mean_size": 6.8, "mean_absolute_difference_in_changes_between_members_as_percent_of_their_mean_size": 10.1}, "CCSD(T) on a cluster against r²SCAN+rVV10": {"on_each_member's_sign": {"agree": 11, "disagree": 0}, "on_each_pair's_order": {"agree": 54, "disagree": 0, "too_close_to_tell": 1}, "mean_difference": 0.281, "mean_absolute_difference_as_percent_of_the_mean_size": 13.3, "mean_absolute_difference_in_changes_between_members_as_percent_of_their_mean_size": 17.1}}}, {"quantity": "the saddle's energy from the gas, in eV", "methods_and_checks": ["Plane-wave PAW DFT on slabs in VASP 6.6.1, with no zero-point terms. A learned potential proposed the structures, r²SCAN+rVV10 converged them, and any other method is a single point on those. Where 17 saddles from the same search were set against experiments, mostly for small molecules on silicon and metals, r²SCAN+rVV10's energy from the gas was off by 0.38 eV on average (70% of their mean size), and too low in 16. Against seven measured activation energies of eliminations from silanes, halodisilanes and germanes in the gas, r²SCAN+rVV10 with zero-point terms was off by 0.18 eV on average (8%), and missed our mark on the changes between like reactions (0.28 eV off, or about 100% of their mean size). On those molecules ωB97M-V (7%) and CCSD(T) (5%) met our marks. The highest step of one atom's removal didn't predict the measured activation energies of eight whole etches of Si and SiO₂, and missed our mark. Three of those, all by halogens or their atoms, had a stage for which no path to a stable product was found, and the other five were off by 0.8 eV on average (about 80%). These checks, and any counts of repeated searches, are from calculations in our DFT code, another code. The quickest 26 of 28 steps that were searched afresh in both codes had the same sort of outcome, though in one a search found only a part of the path. Their r²SCAN+rVV10 barriers and other energies differed by a mean 0.018 eV (under 2%), and by at most 0.05 eV but for two reaction energies (0.13 and 0.28 eV), whose searches probably found different products. The other 2 weren't compared. RPBE has no dispersion term, so can put a state that dispersion binds, as it does a large adsorbed molecule, far too high. The methods' agreement is therefore also counted without it. A value “on a cluster” is a hybrid's on the slab, corrected to the named method on a cluster that is cut from it, and so isn't independent of that hybrid's."], "members": [{"member": "CF₄", "r²SCAN+rVV10": 3.09, "CCSD(T) on a cluster": 3.69, "HSE06-D3(BJ)": 3.56, "rev-vdW-DF2": 3.06, "RPBE": 3.86, "ωB97M-V on a cluster": 3.46}, {"member": "CHF₃", "r²SCAN+rVV10": 2.41, "CCSD(T) on a cluster": 2.88, "HSE06-D3(BJ)": 2.79, "rev-vdW-DF2": 2.41, "RPBE": 3.16, "ωB97M-V on a cluster": 2.7}, {"member": "CH₃F", "r²SCAN+rVV10": 2.28, "CCSD(T) on a cluster": 2.69, "HSE06-D3(BJ)": 2.63, "rev-vdW-DF2": 2.24, "RPBE": 2.99, "ωB97M-V on a cluster": 2.53}, {"member": "COF₂", "r²SCAN+rVV10": 1.42, "CCSD(T) on a cluster": 1.77, "HSE06-D3(BJ)": 1.7, "rev-vdW-DF2": 1.42, "RPBE": 2.17, "ωB97M-V on a cluster": 1.63}, {"member": "Cl₂", "note": "Its own record lists a doubt.", "r²SCAN+rVV10": 2.97, "HSE06-D3(BJ)": 3.41, "rev-vdW-DF2": 2.88, "RPBE": 3.73}, {"member": "HBr", "r²SCAN+rVV10": 1.05, "CCSD(T) on a cluster": 1.24, "HSE06-D3(BJ)": 1.02, "rev-vdW-DF2": 1.0, "RPBE": 1.43, "ωB97M-V on a cluster": 1.1}, {"member": "HCOOH", "r²SCAN+rVV10": 0.67, "CCSD(T) on a cluster": 0.8, "HSE06-D3(BJ)": 0.79, "rev-vdW-DF2": 0.8, "RPBE": 1.52, "ωB97M-V on a cluster": 0.72}, {"member": "H₂", "r²SCAN+rVV10": 2.45, "CCSD(T) on a cluster": 2.73, "HSE06-D3(BJ)": 2.43, "rev-vdW-DF2": 2.38, "RPBE": 2.58, "ωB97M-V on a cluster": 2.58}, {"member": "H₂S", "r²SCAN+rVV10": 1.45, "CCSD(T) on a cluster": 1.72, "HSE06-D3(BJ)": 1.43, "rev-vdW-DF2": 1.36, "RPBE": 1.79, "ωB97M-V on a cluster": 1.59}, {"member": "MeOH", "note": "Its own record lists a doubt.", "r²SCAN+rVV10": 0.77, "CCSD(T) on a cluster": 1.04, "HSE06-D3(BJ)": 0.91, "rev-vdW-DF2": 0.8, "RPBE": 1.59, "ωB97M-V on a cluster": 0.94}, {"member": "NH₃", "note": "Its own record lists a doubt.", "r²SCAN+rVV10": 0.97, "CCSD(T) on a cluster": 1.22, "HSE06-D3(BJ)": 1.04, "rev-vdW-DF2": 0.9, "RPBE": 1.45, "ωB97M-V on a cluster": 1.1}, {"member": "PF₃", "r²SCAN+rVV10": 1.74, "CCSD(T) on a cluster": 2.05, "HSE06-D3(BJ)": 1.92, "rev-vdW-DF2": 1.66, "RPBE": 2.49, "ωB97M-V on a cluster": 1.83}, {"member": "PF₅", "r²SCAN+rVV10": 0.74, "HSE06-D3(BJ)": 0.95, "rev-vdW-DF2": 0.86, "RPBE": 1.98, "ωB97M-V on a cluster": 0.84}, {"member": "SF₄", "r²SCAN+rVV10": 0.69, "CCSD(T) on a cluster": 0.9, "HSE06-D3(BJ)": 0.92, "rev-vdW-DF2": 0.81, "RPBE": 1.78, "ωB97M-V on a cluster": 0.86}], "agreement": {"margin": 0.03, "all methods but CCSD(T) on a cluster and RPBE and ωB97M-V on a cluster": {"on_each_member's_sign": {"agree": 14, "disagree": 0}, "on_each_pair's_order": {"agree": 82, "disagree": 2, "too_close_to_tell": 7}}, "all methods": {"on_each_member's_sign": {"agree": 14, "disagree": 0}, "on_each_pair's_order": {"agree": 72, "disagree": 13, "too_close_to_tell": 6}}, "HSE06-D3(BJ) against r²SCAN+rVV10": {"on_each_member's_sign": {"agree": 14, "disagree": 0}, "on_each_pair's_order": {"agree": 83, "disagree": 2, "too_close_to_tell": 6}, "mean_difference": 0.2, "mean_absolute_difference_as_percent_of_the_mean_size": 13.0, "mean_absolute_difference_in_changes_between_members_as_percent_of_their_mean_size": 19.8}, "rev-vdW-DF2 against r²SCAN+rVV10": {"on_each_member's_sign": {"agree": 14, "disagree": 0}, "on_each_pair's_order": {"agree": 85, "disagree": 0, "too_close_to_tell": 6}, "mean_difference": -0.00857, "mean_absolute_difference_as_percent_of_the_mean_size": 4.1, "mean_absolute_difference_in_changes_between_members_as_percent_of_their_mean_size": 8.9}, "RPBE against r²SCAN+rVV10": {"on_each_member's_sign": {"agree": 14, "disagree": 0}, "on_each_pair's_order": {"agree": 74, "disagree": 12, "too_close_to_tell": 5}, "mean_difference": 0.701, "mean_absolute_difference_as_percent_of_the_mean_size": 43.3, "mean_absolute_difference_in_changes_between_members_as_percent_of_their_mean_size": 32.2}, "ωB97M-V on a cluster against r²SCAN+rVV10": {"on_each_member's_sign": {"agree": 13, "disagree": 0}, "on_each_pair's_order": {"agree": 72, "disagree": 1, "too_close_to_tell": 5}, "mean_difference": 0.165, "mean_absolute_difference_as_percent_of_the_mean_size": 10.9, "mean_absolute_difference_in_changes_between_members_as_percent_of_their_mean_size": 11.5}, "CCSD(T) on a cluster against r²SCAN+rVV10": {"on_each_member's_sign": {"agree": 12, "disagree": 0}, "on_each_pair's_order": {"agree": 62, "disagree": 1, "too_close_to_tell": 3}, "mean_difference": 0.312, "mean_absolute_difference_as_percent_of_the_mean_size": 19.7, "mean_absolute_difference_in_changes_between_members_as_percent_of_their_mean_size": 15.5}}}, {"quantity": "the adsorption energy, in eV", "methods_and_checks": ["Plane-wave PAW DFT on slabs in VASP 6.6.1, with no zero-point terms. A learned potential proposed the structures, r²SCAN+rVV10 converged them, and any other method is a single point on those. Where 17 saddles from the same search were set against experiments, mostly for small molecules on silicon and metals, r²SCAN+rVV10's energy from the gas was off by 0.38 eV on average (70% of their mean size), and too low in 16. Against seven measured activation energies of eliminations from silanes, halodisilanes and germanes in the gas, r²SCAN+rVV10 with zero-point terms was off by 0.18 eV on average (8%), and missed our mark on the changes between like reactions (0.28 eV off, or about 100% of their mean size). On those molecules ωB97M-V (7%) and CCSD(T) (5%) met our marks. The highest step of one atom's removal didn't predict the measured activation energies of eight whole etches of Si and SiO₂, and missed our mark. Three of those, all by halogens or their atoms, had a stage for which no path to a stable product was found, and the other five were off by 0.8 eV on average (about 80%). These checks, and any counts of repeated searches, are from calculations in our DFT code, another code. The quickest 26 of 28 steps that were searched afresh in both codes had the same sort of outcome, though in one a search found only a part of the path. Their r²SCAN+rVV10 barriers and other energies differed by a mean 0.018 eV (under 2%), and by at most 0.05 eV but for two reaction energies (0.13 and 0.28 eV), whose searches probably found different products. The other 2 weren't compared. RPBE has no dispersion term, so can put a state that dispersion binds, as it does a large adsorbed molecule, far too high. The methods' agreement is therefore also counted without it. A value “on a cluster” is a hybrid's on the slab, corrected to the named method on a cluster that is cut from it, and so isn't independent of that hybrid's."], "members": [{"member": "CF₄", "r²SCAN+rVV10": -0.24, "CCSD(T) on a cluster": -0.17, "HSE06-D3(BJ)": -0.15, "rev-vdW-DF2": -0.17, "RPBE": 0.13, "ωB97M-V on a cluster": -0.18}, {"member": "CHF₃", "r²SCAN+rVV10": -0.39, "CCSD(T) on a cluster": -0.3, "HSE06-D3(BJ)": -0.31, "rev-vdW-DF2": -0.32, "RPBE": 0.07, "ωB97M-V on a cluster": -0.3}, {"member": "CH₃F", "r²SCAN+rVV10": -0.46, "CCSD(T) on a cluster": -0.41, "HSE06-D3(BJ)": -0.41, "rev-vdW-DF2": -0.42, "RPBE": -0.06, "ωB97M-V on a cluster": -0.41}, {"member": "COF₂", "r²SCAN+rVV10": -0.49, "CCSD(T) on a cluster": -0.43, "HSE06-D3(BJ)": -0.43, "rev-vdW-DF2": -0.41, "RPBE": -0.03, "ωB97M-V on a cluster": -0.42}, {"member": "Cl₂", "note": "Its own record lists a doubt.", "r²SCAN+rVV10": -0.39, "CCSD(T) on a cluster": -0.35, "HSE06-D3(BJ)": -0.35, "rev-vdW-DF2": -0.36, "RPBE": 0.08, "ωB97M-V on a cluster": -0.35}, {"member": "HBr", "r²SCAN+rVV10": -0.47, "HSE06-D3(BJ)": -0.49, "rev-vdW-DF2": -0.46, "RPBE": -0.13}, {"member": "HCOOH", "r²SCAN+rVV10": -0.71, "CCSD(T) on a cluster": -0.68, "HSE06-D3(BJ)": -0.69, "rev-vdW-DF2": -0.64, "RPBE": -0.18, "ωB97M-V on a cluster": -0.68}, {"member": "H₂", "r²SCAN+rVV10": -0.07, "CCSD(T) on a cluster": -0.07, "HSE06-D3(BJ)": -0.08, "rev-vdW-DF2": -0.07, "RPBE": 0.02, "ωB97M-V on a cluster": -0.08}, {"member": "H₂S", "r²SCAN+rVV10": -0.48, "CCSD(T) on a cluster": -0.49, "HSE06-D3(BJ)": -0.5, "rev-vdW-DF2": -0.47, "RPBE": -0.18, "ωB97M-V on a cluster": -0.49}, {"member": "MeOH", "note": "Its own record lists a doubt.", "r²SCAN+rVV10": -0.76, "CCSD(T) on a cluster": -0.71, "HSE06-D3(BJ)": -0.71, "rev-vdW-DF2": -0.72, "RPBE": -0.35, "ωB97M-V on a cluster": -0.71}, {"member": "NH₃", "note": "Its own record lists a doubt.", "r²SCAN+rVV10": -0.81, "CCSD(T) on a cluster": -0.78, "HSE06-D3(BJ)": -0.79, "rev-vdW-DF2": -0.79, "RPBE": -0.47, "ωB97M-V on a cluster": -0.78}, {"member": "PF₃", "r²SCAN+rVV10": -0.31, "CCSD(T) on a cluster": -0.29, "HSE06-D3(BJ)": -0.31, "rev-vdW-DF2": -0.26, "RPBE": 0.14, "ωB97M-V on a cluster": -0.3}, {"member": "PF₅", "r²SCAN+rVV10": -0.32, "HSE06-D3(BJ)": -0.28, "rev-vdW-DF2": -0.24, "RPBE": 0.17, "ωB97M-V on a cluster": -0.29}, {"member": "SF₄", "r²SCAN+rVV10": -0.59, "CCSD(T) on a cluster": -0.52, "HSE06-D3(BJ)": -0.52, "rev-vdW-DF2": -0.52, "RPBE": 0.01, "ωB97M-V on a cluster": -0.52}], "agreement": {"margin": 0.03, "all methods but CCSD(T) on a cluster and RPBE and ωB97M-V on a cluster": {"on_each_member's_sign": {"agree": 14, "disagree": 0}, "on_each_pair's_order": {"agree": 78, "disagree": 0, "too_close_to_tell": 13}}, "all methods": {"on_each_member's_sign": {"agree": 6, "disagree": 5, "too_close_to_tell": 3}, "on_each_pair's_order": {"agree": 67, "disagree": 10, "too_close_to_tell": 14}}, "HSE06-D3(BJ) against r²SCAN+rVV10": {"on_each_member's_sign": {"agree": 14, "disagree": 0}, "on_each_pair's_order": {"agree": 78, "disagree": 0, "too_close_to_tell": 13}, "mean_difference": 0.0336, "mean_absolute_difference_as_percent_of_the_mean_size": 8.8, "mean_absolute_difference_in_changes_between_members_as_percent_of_their_mean_size": 18.1}, "rev-vdW-DF2 against r²SCAN+rVV10": {"on_each_member's_sign": {"agree": 14, "disagree": 0}, "on_each_pair's_order": {"agree": 83, "disagree": 0, "too_close_to_tell": 8}, "mean_difference": 0.0457, "mean_absolute_difference_as_percent_of_the_mean_size": 9.9, "mean_absolute_difference_in_changes_between_members_as_percent_of_their_mean_size": 13.9}, "RPBE against r²SCAN+rVV10": {"on_each_member's_sign": {"agree": 6, "disagree": 5, "too_close_to_tell": 3}, "on_each_pair's_order": {"agree": 70, "disagree": 10, "too_close_to_tell": 11}, "mean_difference": 0.408, "mean_absolute_difference_as_percent_of_the_mean_size": 88.0, "mean_absolute_difference_in_changes_between_members_as_percent_of_their_mean_size": 55.9}, "ωB97M-V on a cluster against r²SCAN+rVV10": {"on_each_member's_sign": {"agree": 13, "disagree": 0}, "on_each_pair's_order": {"agree": 69, "disagree": 0, "too_close_to_tell": 9}, "mean_difference": 0.0392, "mean_absolute_difference_as_percent_of_the_mean_size": 9.1, "mean_absolute_difference_in_changes_between_members_as_percent_of_their_mean_size": 14.3}, "CCSD(T) on a cluster against r²SCAN+rVV10": {"on_each_member's_sign": {"agree": 12, "disagree": 0}, "on_each_pair's_order": {"agree": 59, "disagree": 0, "too_close_to_tell": 7}, "mean_difference": 0.0417, "mean_absolute_difference_as_percent_of_the_mean_size": 9.1, "mean_absolute_difference_in_changes_between_members_as_percent_of_their_mean_size": 13.6}}}, {"quantity": "the reaction energy, in eV", "methods_and_checks": ["Plane-wave PAW DFT on slabs in VASP 6.6.1, with no zero-point terms. A learned potential proposed the structures, r²SCAN+rVV10 converged them, and any other method is a single point on those. Where 17 saddles from the same search were set against experiments, mostly for small molecules on silicon and metals, r²SCAN+rVV10's energy from the gas was off by 0.38 eV on average (70% of their mean size), and too low in 16. Against seven measured activation energies of eliminations from silanes, halodisilanes and germanes in the gas, r²SCAN+rVV10 with zero-point terms was off by 0.18 eV on average (8%), and missed our mark on the changes between like reactions (0.28 eV off, or about 100% of their mean size). On those molecules ωB97M-V (7%) and CCSD(T) (5%) met our marks. The highest step of one atom's removal didn't predict the measured activation energies of eight whole etches of Si and SiO₂, and missed our mark. Three of those, all by halogens or their atoms, had a stage for which no path to a stable product was found, and the other five were off by 0.8 eV on average (about 80%). These checks, and any counts of repeated searches, are from calculations in our DFT code, another code. The quickest 26 of 28 steps that were searched afresh in both codes had the same sort of outcome, though in one a search found only a part of the path. Their r²SCAN+rVV10 barriers and other energies differed by a mean 0.018 eV (under 2%), and by at most 0.05 eV but for two reaction energies (0.13 and 0.28 eV), whose searches probably found different products. The other 2 weren't compared. RPBE has no dispersion term, so can put a state that dispersion binds, as it does a large adsorbed molecule, far too high. The methods' agreement is therefore also counted without it. A value “on a cluster” is a hybrid's on the slab, corrected to the named method on a cluster that is cut from it, and so isn't independent of that hybrid's."], "members": [{"member": "CF₄", "r²SCAN+rVV10": 0.28, "CCSD(T) on a cluster": 0.45, "HSE06-D3(BJ)": 0.53, "rev-vdW-DF2": 0.5, "RPBE": 1.42, "ωB97M-V on a cluster": 0.45}, {"member": "CHF₃", "r²SCAN+rVV10": 0.29, "CCSD(T) on a cluster": 0.43, "HSE06-D3(BJ)": 0.49, "rev-vdW-DF2": 0.48, "RPBE": 1.29, "ωB97M-V on a cluster": 0.43}, {"member": "CH₃F", "r²SCAN+rVV10": 0.13, "CCSD(T) on a cluster": 0.22, "HSE06-D3(BJ)": 0.28, "rev-vdW-DF2": 0.3, "RPBE": 1.04, "ωB97M-V on a cluster": 0.23}, {"member": "COF₂", "note": "It's to the lowest product found. The path's own is -0.01 eV in r²SCAN+rVV10.", "r²SCAN+rVV10": -0.22, "HSE06-D3(BJ)": -0.05, "rev-vdW-DF2": -0.01, "RPBE": 0.77}, {"member": "Cl₂", "note": "Its own record lists a doubt. It's to the lowest product found, which is at another bond or site than the path. The path's own is +1.82 eV in r²SCAN+rVV10.", "r²SCAN+rVV10": 1.65, "HSE06-D3(BJ)": 1.82, "rev-vdW-DF2": 1.72, "RPBE": 2.57}, {"member": "HBr", "note": "It's to the lowest product found, which is at another bond or site than the path. The path's own is +0.83 eV in r²SCAN+rVV10.", "r²SCAN+rVV10": 0.14, "HSE06-D3(BJ)": 0.13, "rev-vdW-DF2": 0.15, "RPBE": 0.65}, {"member": "HCOOH", "note": "It's to the lowest product found, which is at another bond or site than the path. The path's own is +0.54 eV in r²SCAN+rVV10.", "r²SCAN+rVV10": -0.15, "HSE06-D3(BJ)": -0.02, "rev-vdW-DF2": -0.03, "RPBE": 0.73}, {"member": "H₂", "note": "It's to the lowest product found, which is at another bond or site than the path. The path's own is +1.42 eV in r²SCAN+rVV10.", "r²SCAN+rVV10": 0.99, "HSE06-D3(BJ)": 0.93, "rev-vdW-DF2": 0.94, "RPBE": 1.09}, {"member": "H₂S", "note": "It's to the lowest product found, which is at another bond or site than the path. The path's own is +1.10 eV in r²SCAN+rVV10.", "r²SCAN+rVV10": 0.35, "HSE06-D3(BJ)": 0.35, "rev-vdW-DF2": 0.34, "RPBE": 0.87}, {"member": "MeOH", "note": "Its own record lists a doubt. It's to the lowest product found, which is at another bond or site than the path. The path's own is +0.34 eV in r²SCAN+rVV10.", "r²SCAN+rVV10": -0.23, "HSE06-D3(BJ)": -0.13, "rev-vdW-DF2": -0.19, "RPBE": 0.45}, {"member": "NH₃", "note": "Its own record lists a doubt. It's to the lowest product found. The path's own is +0.25 eV in r²SCAN+rVV10.", "r²SCAN+rVV10": 0.16, "HSE06-D3(BJ)": 0.22, "rev-vdW-DF2": 0.16, "RPBE": 0.69}, {"member": "PF₃", "r²SCAN+rVV10": 0.4, "CCSD(T) on a cluster": 0.53, "HSE06-D3(BJ)": 0.54, "rev-vdW-DF2": 0.62, "RPBE": 1.55, "ωB97M-V on a cluster": 0.52}, {"member": "PF₅", "note": "It's to the lowest product found. The path's own is +0.40 eV in r²SCAN+rVV10. r²SCAN+rVV10 chose that product, and in RPBE the record's other one is lower.", "r²SCAN+rVV10": 0.32, "HSE06-D3(BJ)": 0.52, "rev-vdW-DF2": 0.54, "RPBE": 1.73}, {"member": "SF₄", "note": "It's to the lowest product found. The path's own is +0.45 eV in r²SCAN+rVV10.", "r²SCAN+rVV10": 0.03, "HSE06-D3(BJ)": 0.27, "rev-vdW-DF2": 0.28, "RPBE": 1.38}], "agreement": {"margin": 0.03, "all methods but CCSD(T) on a cluster and RPBE and ωB97M-V on a cluster": {"on_each_member's_sign": {"agree": 11, "disagree": 0, "too_close_to_tell": 3}, "on_each_pair's_order": {"agree": 75, "disagree": 4, "too_close_to_tell": 12}}, "all methods": {"on_each_member's_sign": {"agree": 10, "disagree": 3, "too_close_to_tell": 1}, "on_each_pair's_order": {"agree": 63, "disagree": 19, "too_close_to_tell": 9}}, "HSE06-D3(BJ) against r²SCAN+rVV10": {"on_each_member's_sign": {"agree": 12, "disagree": 0, "too_close_to_tell": 2}, "on_each_pair's_order": {"agree": 75, "disagree": 4, "too_close_to_tell": 12}, "mean_difference": 0.124, "mean_absolute_difference_as_percent_of_the_mean_size": 35.2, "mean_absolute_difference_in_changes_between_members_as_percent_of_their_mean_size": 21.6}, "rev-vdW-DF2 against r²SCAN+rVV10": {"on_each_member's_sign": {"agree": 11, "disagree": 0, "too_close_to_tell": 3}, "on_each_pair's_order": {"agree": 78, "disagree": 4, "too_close_to_tell": 9}, "mean_difference": 0.119, "mean_absolute_difference_as_percent_of_the_mean_size": 33.3, "mean_absolute_difference_in_changes_between_members_as_percent_of_their_mean_size": 24.0}, "RPBE against r²SCAN+rVV10": {"on_each_member's_sign": {"agree": 10, "disagree": 3, "too_close_to_tell": 1}, "on_each_pair's_order": {"agree": 65, "disagree": 19, "too_close_to_tell": 7}, "mean_difference": 0.864, "mean_absolute_difference_as_percent_of_the_mean_size": 226.4, "mean_absolute_difference_in_changes_between_members_as_percent_of_their_mean_size": 82.1}, "CCSD(T) on a cluster against r²SCAN+rVV10": {"on_each_member's_sign": {"agree": 4, "disagree": 0}, "on_each_pair's_order": {"agree": 5, "disagree": 0, "too_close_to_tell": 1}, "mean_difference": 0.133, "mean_absolute_difference_as_percent_of_the_mean_size": 48.2, "mean_absolute_difference_in_changes_between_members_as_percent_of_their_mean_size": 30.5}, "ωB97M-V on a cluster against r²SCAN+rVV10": {"on_each_member's_sign": {"agree": 4, "disagree": 0}, "on_each_pair's_order": {"agree": 5, "disagree": 0, "too_close_to_tell": 1}, "mean_difference": 0.133, "mean_absolute_difference_as_percent_of_the_mean_size": 48.2, "mean_absolute_difference_in_changes_between_members_as_percent_of_their_mean_size": 28.0}}}]}